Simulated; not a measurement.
{"formula": "SrGeOsO6", "space_group": "C2", "property": "effective masses", "method": {"name": "r²SCAN without spin–orbit coupling or phonons, as the bare bands' conductivity masses, averaged over each edge's carriers at 300 K", "program": "The DFT code and BoltzTraP2 26.3.1"}, "notes": ["A carrier's mass is the harmonic mean over directions.", "The distance to the next band is the least at one k-point, among the states within 0.1 eV of the edge.", "Spin–orbit coupling on its heavy atoms can change the masses markedly.", "The moments are held in their order, which a real crystal may have lost at 300 K. Another order, even of nearly the same energy, can halve or double a heavy mass.", "Values are capped at 50 mₑ. A heavier mass is only rough, and the interpolation's noise can make it far too light.", "The remaining notes are on the crystal's structure and ground state.", "The magnetic orders were compared without spin–orbit coupling, which is strong on Os, and can change which is lowest.", "r²SCAN can choose the wrong magnetic order, or give one to a crystal that really has none."], "caution": "Some of these results are doubtful; see the notes after them.", "values": {"electron_mass_mₑ": 32, "electron_masses_by_direction_mₑ": {"at 14° from c": 22, "along b": 31, "at 14° from the normal to the bc plane": "over 50"}, "electron_density_of_states_mass_mₑ": 16, "effective_density_of_conduction_states_at_300_K_per_cm3": 1.6e+21, "distance_to_the_next_conduction_band_of_its_spin_eV": 0.0, "hole_mass_mₑ": 14, "hole_masses_by_direction_mₑ": {"along b": 9.5, "at 4° from c": 9.6, "at 4° from the normal to the bc plane": "over 50"}, "hole_density_of_states_mass_mₑ": 13, "effective_density_of_valence_states_at_300_K_per_cm3": 1.2e+21, "distance_to_the_next_valence_band_of_its_spin_eV": 0.0}, "structure": {"cell": {"a": 11.777, "b": 8.906, "c": 5.056, "beta": 114.47}, "sites": [["Sr", "2a", 0, 0, 0], ["Sr", "2b", 0, 0.4993, 0.5], ["Ge", "4c", 0.2415, 0.3366, 0.2269], ["Os", "4c", 0.2499, 0.6661, 0.2647], ["O", "4c", 0.1494, 0.1928, 0.9563], ["O", "4c", 0.1504, 0.3144, 0.4518], ["O", "4c", 0.1496, 0.5019, 0.0264], ["O", "4c", 0.1496, 0.7015, 0.4598], ["O", "4c", 0.1519, 0.0027, 0.5451], ["O", "4c", 0.1543, 0.8115, 0.9667]], "relaxed_in": "r²SCAN", "starting_structure": "a calculated one, made by putting other elements into a structure from the Materials Project or the Crystallography Open Database and relaxing it with the learned potential PET-OMat"}, "ground_state": {"method": "r²SCAN", "program": "dft", "energy_above_hull_meV_per_atom": 14, "magnetic_order": "antiferromagnetic"}, "notes_on_the_results": {"notes": ["Electrons: 22.2 mₑ at 14° from c, 31.4 along b and 57 at 14° from the normal to the bc plane, with a harmonic mean of 31.8. Their density-of-states mass, with all bands and valleys, is 16.0 mₑ. At the edge's own wavevector, the next band of its spin lies 0.03 eV higher. Among the states within 0.1 eV of the edge, that vertical distance falls to zero.", "Holes: 9.46 mₑ along b, 9.55 at 4° from c and 110 at 4° from the normal to the bc plane, with a harmonic mean of 13.7. Their density-of-states mass, with all bands and valleys, is 13.4 mₑ. At the edge's own wavevector, the next band of its spin lies 0.12 eV lower. Among the states within 0.1 eV of the edge, that vertical distance falls to zero.", "The gap of these bands, 0.61 eV, is well under HSE06's, 1.83, so their edges may be other states than the real ones, or have other shapes.", "The magnetic cell is twice as large as the crystal's primitive cell. That folds the bands, so the next band can be the same one, brought from another wavevector.", "The remaining notes are on the crystal's structure and ground state.", "The crystal's relaxation began in space group P312 with 9 atoms in the primitive cell, and didn't keep that symmetry.", "Against the structure on which the magnetic orders were first compared, the lowest one's relaxation strains the crystal by up to 1.3% and shifts atoms by up to 0.12 Å.", "Without a U, the gap in r²SCAN of a compound with moments on an open d shell can be several times too narrow."], "on_the_method": {"known_error": "We have no test on magnets or on bands as narrow as its electrons' and holes', whose masses depend strongly on the functional, and whose real carriers often hop as small polarons."}}, "run_times": {"this_property": ["r²SCAN single point with band energies, 5 runs (36 atoms, 100 k-points, spin-polarised): from 46 s (bands at 2 k-points) to 8.9 min (bands at 320 k-points) on 16 vCPUs, summing to 18 min.", "BoltzTraP2, band interpolation and Boltzmann transport (36 atoms, 14 bands, 155 irreducible k-points): 5 s on 4 vCPUs (AMD EPYC).", "Together these used 4.7 vCPU-hours."]}}